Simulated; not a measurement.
{"what": "The passage of one Cs atom through monolayer h-BN with a divacancy.", "series": ["Metals through monolayer h-BN with a divacancy (the metal changes)", "Cs through openings in monolayer h-BN (the opening changes)", "Cs through sheets with a divacancy (the sheet changes)"], "method": "Plane-wave PAW DFT in our DFT code, with a smooth cutoff about 510 eV, Gaussian smearing of 0.01 eV, a dipole correction and a search for lower electronic states at each minimum and top. Structures, and every value that names no other method, are from r²SCAN+rVV10 on Γ alone, at its own lattice constant. The values of HSE06+rVV10, rev-vdW-DF2, RPBE are single points at those structures, and not their own minima or saddles. HSE06's rVV10 has our DFT code's own fitted damping. RPBE has no dispersion. The periodic cell is neutral, with one guest, and the sheet free-standing, with no substrate, metal film or field. Energies are static, with no zero-point or thermal terms, and with collinear spin and no spin–orbit coupling.", "search": "The learned potential PET-MAD-S 1.6 proposed the structures: it dropped the atom on up to ten spots of each face (or of one, where they're alike) and put it at 16 random places in the sheet, all within 2.5 Å of the defect's middle, and relaxed 14 ways through, of which 1 had its minima relaxed in DFT. The minima and tops given here were then relaxed in r²SCAN+rVV10, with every atom free and the cell fixed, the tops by a climbing elastic band. The atom was also dropped into the widest channel in r²SCAN+rVV10 itself. The path is the lowest over all those hops, which may be joined through copies by symmetry. Hops that looked far lower than the highest weren't climbed. No path was tried on which the atom stays behind in place of one of the sheet's, so a lower route may exist.", "lab_check": "The barriers are unchecked, as we found no measured one for a metal's passage through a known opening. Against related measurements, mostly on supported sheets or bulk crystals, r²SCAN+rVV10 missed two of our marks. Taking a top under the free atom's energy plus 0.3 eV as passable, it gave 4 of 5 reported outcomes (3 of them inferred with DFT's help), but not the only one that was blocked, Au at bilayer silica. For K on graphene it gave a binding 46% (0.46 eV) stronger, and a height just over 7% lower, than those on graphite, against marks of 25% and 7%. It met our marks on 6 bond lengths in graphene's holes (1.2% off on average; 4 are EXAFS fits of N-doped carbon powders) and on adatoms' sites and magnetism (5 of 6 right, but not Co's site).", "known_errors": "The search can miss a lower path or minimum. A second one, with other random starts and twice the effort, moved 5 of 58 random cases' barriers by over 0.1 eV: one down by 0.4 eV (53%), and four up by 8 to 14%. Another learned potential led DFT to a barrier over 0.1 eV lower in 2 of 27 (by 4 to 5%), and to such a deeper minimum in 1 of 28 (by 7% of its binding). Cells about twice as large moved 10 barriers by 0.05 eV on average (1.5% of their mean, but 45% of the smallest), and their binding energies by up to 7%, though the cases that depend most on the k-mesh weren't among them. In 4 cases VASP, on the same structures, differed by up to 0.02 eV in the barrier (at most 8%) and up to 0.13 eV in the binding energy (29% of that one).", "definitions": "A minimum counts if the guest has pulled none of the sheet's atoms from its place and lies within 3.3 Å of the defect's axis, or else only where no other was found. A landing is the lowest such one that an atom dropped from that side relaxed into, which can lie within the sheet, or at which the proposed paths stopped at over 0.5 Å from the middle on that side, if the way from there has the same top. A barrier is the path's top over that landing, so it leaves out the energy to get away again afterwards. The binding energy is the free atom's and the empty sheet's, less that of the deepest minimum that counts, which needn't lie on the path. A height is over the sheet's middle plane, as that lies about the atom. The solid metal is bcc Cs.", "empty_sheet": {"cell": "B35N35", "unstrained_lattice_constant_A": 2.499, "faces_are_alike": true, "widest_straight_channel_radius_to_the_nuclei_A": 1.9, "buckling_A": 0.02, "cell_moment_muB": {"r²SCAN+rVV10": 0.0, "HSE06+rVV10": 0.0, "rev-vdW-DF2": 0.0, "RPBE": 0.0}, "highest_filled_and_lowest_empty_level_from_the_upper_vacuum_eV": {"r²SCAN+rVV10": [-6.04, -4.43], "HSE06+rVV10": [-6.59, -4.02]}, "about": "This is the lowest form that was found from starts near the plain cut. One whose atoms have hopped to other sites could be lower.", "largest_move_as_the_opening_relaxed_A": 0.24}, "free_atom_moment_muB": {"r²SCAN+rVV10": 1.0, "HSE06+rVV10": 1.0, "rev-vdW-DF2": 1.0, "RPBE": 1.0}, "energies": {"barrier_from_above_eV": {"r²SCAN+rVV10": 5.67, "HSE06+rVV10": 5.6, "rev-vdW-DF2": 5.6, "RPBE": 5.72}, "binding_energy_eV": {"r²SCAN+rVV10": 3.91, "HSE06+rVV10": 3.89, "rev-vdW-DF2": 3.78, "RPBE": 3.33}, "top_over_the_free_atom_eV": {"r²SCAN+rVV10": 1.77, "HSE06+rVV10": 1.72, "rev-vdW-DF2": 1.82, "RPBE": 2.39}, "deepest_minimum_over_the_solid_metal_eV": {"r²SCAN+rVV10": -3.13}, "top_over_the_solid_metal_eV": {"r²SCAN+rVV10": 2.55}, "deepest_minimum_over_an_adatom_on_the_perfect_sheet_eV": {"r²SCAN+rVV10": -3.63, "HSE06+rVV10": -3.6, "rev-vdW-DF2": -3.48, "RPBE": -3.42}, "top_over_an_adatom_on_the_perfect_sheet_eV": {"r²SCAN+rVV10": 2.05, "HSE06+rVV10": 2.0, "rev-vdW-DF2": 2.12, "RPBE": 2.3}}, "agreement": {"barrier_from_above": "The 4 functionals span 0.12 eV (2% of r²SCAN+rVV10's value), and agree on the sign.", "binding_energy": "The 4 functionals span 0.58 eV (15% of r²SCAN+rVV10's value), and agree on the sign.", "top_over_the_free_atom": "The 4 functionals span 0.67 eV (38% of r²SCAN+rVV10's value), and agree on the sign."}, "rates": {"about": "log₁₀ of the passages a second of an atom at the upper landing, by Arrhenius's law with an assumed, and not calculated, attempt frequency of 10¹³ per second. It leaves out getting away on the far side, and the atom's leaving by easier ways.", "at_100_C": {"r²SCAN+rVV10": -63.6, "HSE06+rVV10": -62.6, "rev-vdW-DF2": -62.6, "RPBE": -64.3, "spread_in_decades": 1.6}, "at_400_C": {"r²SCAN+rVV10": -29.5, "HSE06+rVV10": -28.9, "rev-vdW-DF2": -28.9, "RPBE": -29.8, "spread_in_decades": 0.9}}, "landing_from_above": {"height_A": 2.57, "nearest_neighbours_A": {"N": [2.9, 2.9], "B": [3.46, 3.47]}, "guest_hirshfeld_moment_muB": 0.0, "guest_bader_charge_e": 0.87, "largest_move_of_a_sheet_atom_A": 0.29, "cell_moment_muB": {"r²SCAN+rVV10": 1.0, "HSE06+rVV10": 1.0, "rev-vdW-DF2": 1.0, "RPBE": 1.0}, "highest_filled_and_lowest_empty_level_from_the_upper_vacuum_eV": {"r²SCAN+rVV10": [-4.44, -2.6], "HSE06+rVV10": [-5.15, -2.31]}}, "top_of_the_path": {"height_A": 0.15, "nearest_neighbours_A": {"B": [2.24, 2.46, 2.86, 2.93, 3.19, 3.25], "N": [2.29, 2.45, 2.85, 2.87, 3.09, 3.12]}, "guest_hirshfeld_moment_muB": 0.12, "guest_bader_charge_e": 0.82, "largest_move_of_a_sheet_atom_A": 1.41, "cell_moment_muB": {"r²SCAN+rVV10": 1.0, "HSE06+rVV10": 1.0, "rev-vdW-DF2": 1.0, "RPBE": 1.0}, "highest_filled_and_lowest_empty_level_from_the_upper_vacuum_eV": {"r²SCAN+rVV10": [-4.19, -2.1], "HSE06+rVV10": [-4.67, -1.92]}, "energy_of_bending_the_sheet_alone_eV": 3.57}, "path": {"about": "From above to below, in r²SCAN+rVV10. Energies count from the landing from above, and the images' include the smearing's entropy.", "steps": [{"minimum_eV": 0.0, "height_A": 2.57, "nearest_neighbours_A": {"N": [2.9, 2.9], "B": [3.46, 3.47]}}, {"hop": "climbed", "top_eV": 5.67, "images_height_A": [2.57, 2.56, 2.52, 1.68, 0.15, -1.41, -2.38, -2.52, -2.57], "images_eV": [0.0, 0.2, 1.54, 4.12, 5.67, 4.08, 1.37, 0.27, 0.0], "images_cell_moment_muB": [1.0, 1.0, 1.0, 1.0, 1.0, 1.0, 1.0, 1.0, 1.0]}, {"minimum_eV": 0.0, "height_A": -2.57, "nearest_neighbours_A": {"N": [2.9, 2.9], "B": [3.46, 3.47]}}], "crosses_this_far_from_the_axis_A": 0.1}, "structures": {"about": "Cartesian positions in Å, from r²SCAN+rVV10, of the guest and of 24 of the sheet's atoms about its way.", "cell": [[14.996, 0.0, 0.0], [-7.498, 12.987, 0.0], [0.0, 0.0, 14.0]], "empty": ["B -1.95 2.53 0.00", "N -0.71 1.88 0.00", "N -1.90 3.98 0.00", "B 1.90 -3.95 0.00", "B 0.79 -1.63 0.00", "N 1.93 -2.51 0.00", "B 1.81 0.13 0.00", "N 3.14 -0.41 0.00", "B 0.60 2.41 0.00", "N 1.81 1.63 0.00", "N 0.61 3.90 0.00", "B 3.19 -1.84 0.00", "B 4.37 0.33 0.00", "B 3.07 2.43 0.00", "N 4.35 1.77 0.00", "N -4.39 -0.34 0.00", "N -3.07 -2.48 0.00", "B -3.17 0.42 0.00", "N -1.98 -0.32 -0.01", "N -3.20 1.85 0.00", "B -0.57 -3.87 0.00", "N 0.64 -4.65 0.00", "B -1.79 -1.72 0.00", "N -0.51 -2.38 0.00"], "landing_from_above": ["Cs -0.39 0.24 2.66", "B -1.91 2.52 0.15", "N -0.70 1.83 0.26", "N -1.90 3.98 0.06", "B 1.89 -3.96 -0.06", "B 0.77 -1.64 -0.01", "N 1.92 -2.51 -0.06", "B 1.81 0.15 -0.01", "N 3.14 -0.41 -0.06", "B 0.56 2.43 0.08", "N 1.80 1.64 0.03", "N 0.61 3.91 0.02", "B 3.19 -1.84 -0.08", "B 4.37 0.34 -0.06", "B 3.06 2.44 -0.01", "N 4.35 1.77 -0.03", "N -4.39 -0.34 0.07", "N -3.08 -2.49 0.03", "B -3.14 0.39 0.15", "N -1.93 -0.31 0.27", "N -3.18 1.83 0.14", "B -0.58 -3.87 0.00", "N 0.64 -4.65 -0.03", "B -1.83 -1.70 0.09", "N -0.52 -2.38 0.04"], "top_of_the_path": ["Cs 0.07 -0.01 0.25", "B -1.83 2.53 -0.47", "N -0.65 1.97 -1.01", "N -1.87 3.99 -0.33", "B 1.87 -4.00 0.36", "B 0.64 -2.16 1.31", "N 1.86 -2.54 0.57", "B 2.11 0.57 -0.45", "N 3.12 -0.33 -0.11", "B 0.56 2.64 -0.89", "N 1.93 1.89 -0.82", "N 0.64 4.06 -0.64", "B 3.07 -1.80 0.22", "B 4.41 0.39 -0.21", "B 3.18 2.60 -0.61", "N 4.40 1.82 -0.40", "N -4.39 -0.38 0.29", "N -3.19 -2.60 0.59", "B -3.10 0.32 0.42", "N -2.05 -0.46 0.99", "N -3.04 1.75 -0.01", "B -0.67 -4.04 0.58", "N 0.61 -4.72 0.41", "B -1.99 -1.88 0.94", "N -0.69 -2.66 1.01"]}, "run_times": ["relaxation with r²SCAN+rVV10 in our DFT code (2 atoms): 4 s on 8 vCPUs (AMD EPYC).", "starting structures, relaxed by the learned potential PET-MAD-S 1.6 (70 atoms): 67 s on 4 vCPUs (AMD EPYC).", "r²SCAN+rVV10 relaxations in our DFT code, with searches for lower electronic states, 21 runs (70 to 71 atoms): 45 to 178 s each on 16 vCPUs (AMD EPYC).", "a search for resting places and paths, by the learned potential PET-MAD-S 1.6 (71 atoms): 634 s on 8 vCPUs (Intel Xeon).", "r²SCAN+rVV10 climbing elastic band in our DFT code, with a search for lower electronic states at its top (71 atoms): 904 s on 16 vCPUs (AMD EPYC).", "single points in our DFT code, with searches for lower electronic states, by r²SCAN+rVV10, rev-vdW-DF2, RPBE, 4 runs (1 to 71 atoms): 53 to 96 s each on 16 vCPUs (AMD EPYC).", "HSE06+rVV10 single point in our DFT code, started from r²SCAN+rVV10's, with searches for lower electronic states, 4 runs (1 to 71 atoms): 12 to 25 s each on one H200.", "single points in our DFT code, with searches for lower electronic states, by r²SCAN+rVV10 (70 atoms): 47 s on 16 vCPUs (AMD EPYC).", "r²SCAN+rVV10 relaxation of the solid metal in our DFT code (1 atoms): 27 s on 8 vCPUs (AMD EPYC)."]}